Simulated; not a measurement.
{"formula": "Ce2ThO6", "space_group": "Immm", "property": "effective masses", "method": {"name": "r²SCAN without spin–orbit coupling or phonons, as the bare bands' conductivity masses, averaged over each edge's carriers at 300 K", "program": "The DFT code and BoltzTraP2 26.3.1"}, "notes": ["A carrier's mass is the harmonic mean over directions.", "The distance to the next band is the least at one k-point, among the states within 0.1 eV of the edge.", "In reality an actinide's 5f bands are much changed by spin–orbit coupling and by correlation, which are left out, so the figures for any edge that is made of them are only a rough guide.", "Coordinates of k are in the reciprocal axes of the conventional cell.", "The remaining notes are on the crystal's structure and ground state.", "The gap in r²SCAN is typically 20 to 30% too narrow, by our tests.", "With spin–orbit coupling a gap in r²SCAN is usually too narrow, so it needn't be nearer the real one than the gap without."], "caution": "Some of these results are doubtful; see the notes after them.", "values": {"electron_mass_mₑ": 9.8, "electron_masses_by_direction_mₑ": {"along a": 6.9, "along b": 9.6, "along c": 18}, "electron_density_of_states_mass_mₑ": 16, "effective_density_of_conduction_states_at_300_K_per_cm3": 1.6e+21, "conduction_bottom_at": "zone-boundary point k = (0.5, 0.5, 0)", "distance_to_the_next_conduction_band_eV": 0.0, "hole_mass_mₑ": 1.6, "hole_masses_by_direction_mₑ": {"along b": 1.3, "along a": 1.5, "along c": 2.3}, "hole_density_of_states_mass_mₑ": 4.8, "effective_density_of_valence_states_at_300_K_per_cm3": 2.6e+20, "valence_top_at": "near k = (0.54, 0, 0)", "distance_to_the_next_valence_band_eV": 0.01}, "structure": {"cell": {"a": 3.89, "b": 5.494, "c": 11.644}, "sites": [["Ce", "4i", 0, 0, 0.3322], ["Th", "2a", 0, 0, 0], ["O", "4h", 0, 0.2453, 0.5], ["O", "8l", 0, 0.2524, 0.169]], "relaxed_in": "r²SCAN", "starting_structure": "a calculated one from the Materials Project"}, "ground_state": {"method": "r²SCAN", "program": "dft", "energy_above_hull_meV_per_atom": 7, "magnetic_order": "none"}, "notes_on_the_results": {"notes": ["The conduction band may be cerium's 4f, which r²SCAN misplaces."], "on_the_method": {"known_error": "We have no test on bands as narrow as its electrons', whose masses depend strongly on the functional, and whose real carriers often hop as small polarons."}}, "run_times": {"this_property": ["r²SCAN single point with band energies, 3 runs (9 atoms, 72 k-points): from 7 s (bands at 1 k-point) to 11 s (bands at 77 k-points) on 4 vCPUs, summing to 28 s.", "r²SCAN single point with band energies, 4 runs (9 atoms, 72 k-points): from 5 s (bands at 296 k-points) to 11 s (bands at 320 k-points) on 16 vCPUs (AMD EPYC), summing to 33 s.", "BoltzTraP2, band interpolation and Boltzmann transport (9 atoms, 16 bands, 633 irreducible k-points): 43 s on 4 vCPUs (Intel Xeon).", "Together these used 14 vCPU-minutes."]}}